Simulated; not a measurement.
{"formula": "ZrTi2B6", "space_group": "P6/mmm", "property": "relaxed structure and formation energy", "method": {"name": "r²SCAN", "program": "dft", "known_error": "On alloys and other crystals with few anions or none in our tests, it missed measured formation enthalpies by 0.05 eV per atom and volumes by 1.5% on average. Its competing phases and elements may have used any of our builds. Put on one zero, their energies agreed within 0.13 meV per atom in nine of ten, but about one magnetic run in fifty ended in another state."}, "notes": ["A learned potential took the relaxation's first steps, and DFT finished it. No distortion of lower symmetry was looked for, except any that an order of spins or orbitals brings, so the crystal may be unstable against one.", "The hull is built from a list of measured and predicted phases of these elements, in the same method. Most of those were relaxed by a learned potential and then loosely by DFT, which in a few left the potential's cell as it was.", "In our tests the cohesive energies of 22 transition metals missed by 0.4 eV per atom on average, and a compound carries its elements' errors in proportion.", "The states at the Fermi level are averaged over about 0.1 eV.", "Our list of phases has no other structure of this formula, so none was compared."], "values": {"formation_energy_eV_per_atom": -1.059, "energy_above_hull_meV_per_atom": 39, "cohesive_energy_eV_per_atom": 6.86, "band_gap_eV": 0.0, "states_at_fermi_level_per_eV_per_atom": 0.11, "unenhanced_sommerfeld_coefficient_mJ_per_K2_per_mol_of_atoms": 0.26, "density_g_per_cm3": 5.07, "volume_Å3_per_atom": 9.16, "magnetic_order": "none", "dimensions_of_bonding": 3, "is_polar": false, "nearest_neighbours_Å": {"B–B": 1.72, "Ti–B": 2.43, "Zr–B": 2.46}, "neighbours": {"Zr": "12 B at 2.46 Å, 6 Ti at 3.08 Å and 2 Zr at 3.35 Å", "Ti": "12 B at 2.43 Å, 3 Zr at 3.08 Å and 5 Ti (3 at 3.08 and 2 at 3.35 Å)", "B": "3 B (1 at 1.72 and 2 at 1.80 Å), 4 Ti at 2.43 Å and 2 Zr at 2.46 Å"}, "lowest_mixture_of_other_formulas": [{"formula": "TiB2", "space_group": "P6/mmm", "share_of_atoms": 0.667, "formation_energy_eV_per_atom": -1.115, "structure_is_from": "the Materials Project"}, {"formula": "ZrB2", "space_group": "P6/mmm", "share_of_atoms": 0.333, "formation_energy_eV_per_atom": -1.063, "structure_is_from": "the Materials Project"}], "energy_above_that_mixture_meV_per_atom": 39}, "structure": {"cell": {"a": 5.328, "c": 3.353}, "sites": [["Zr", "1a", 0, 0, 0], ["Ti", "2c", "1/3", "2/3", 0], ["B", "6k", 0.3381, 0, 0.5]], "relaxed_in": "r²SCAN", "before_relaxation": {"source": "a calculated one from the Alexandria database", "space_group": "P6/mmm", "cell": {"a": 5.337, "c": 3.37}, "sites": [["Zr", "1a", 0, 0, 0], ["Ti", "2c", "1/3", "2/3", 0], ["B", "6k", 0.3381, 0, 0.5]]}}, "notes_on_the_results": {"notes": ["The formation energy is relative to ω-Zr (lower in r²SCAN than its usual form), ω-Ti (lower in r²SCAN than its usual form) and α-rhombohedral B.", "No lower state came from starting with parallel spins.", "Its electrons could fill whole bands, but these overlap the next by at least 0.77 eV."]}, "run_times": {"relaxation_and_ground_state": ["The learned potential PET-MAD, first guess at the structure, which DFT may not use (9 atoms): 14 s on 4 vCPUs (Intel Xeon).", "r²SCAN single point, 5 runs (9 atoms): from 5 s (539 k-points, light settings) to 9 s (1,500 k-points) on 4 vCPUs (AMD EPYC), summing to 34 s.", "r²SCAN relaxation (9 atoms, 539 k-points, 6 steps): 11 s on 4 vCPUs (AMD EPYC).", "r²SCAN relaxation (9 atoms, 1,500 k-points, 4 steps): 8 s on 16 vCPUs (AMD EPYC).", "r²SCAN single point with band energies (9 atoms, 768 k-points, bands at 232 k-points): 9 s on 4 vCPUs (AMD EPYC).", "Together these used 6.7 vCPU-minutes."]}}